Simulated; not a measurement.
{"formula": "Zn2SiO4", "space_group": "Pnma", "property": "point defect", "of": {"defect": "Zn on Si's site"}, "method": {"name": "r²SCAN supercell at one k-point, searched from several starting structures in PBEsol, corrected for its size, and set against HSE06's band edges", "program": "VASP 6.6.1, with our DFT code for the band edges and the permittivity, and pydefect 0.10.1 for the correction", "known_error": "This sort of defect wasn't checked systematically, but donors' levels deeper than 0.1 eV were 0.4 eV from measured ones on average, and anion vacancies' 0.6 eV, and localised holes were up to 0.8 eV too deep; formation energies were 0.5 eV off for Schottky and Frenkel pairs, nearly all in halides, and a like calculation of neutral oxygen vacancies was 0.8 eV off."}, "notes": ["Charges from +2 to −2 were calculated, in a supercell of 112 atoms whose images lie 12.1 Å apart. There, at one mean-value k-point, away from Γ, VASP relaxed 18 defect structures with PBEsol, and then, with r²SCAN, the best at each charge that the defect held. A relaxation stops, often at its first step in the second functional, once it is predicted to gain under 4 meV more in the first or 8 meV in the second, and that gain is counted. One that runs out of steps may have up to 50 meV left. The size correction (after Kumagai and Oba) uses a static permittivity of 6.2 to 6.8 by axis.", "Each charge's spin was chosen at a k-point that splits degenerate levels, and in PBEsol unless another came close there, so a higher one may be the true one. Only the nearest neighbours are listed, so longer bonds may be left out. HSE06 often makes so wide a gap too narrow, by a few tenths of an eV or, in the widest, by over 2 eV, so levels may lie further from one edge or both than is given, and one just inside the true gap may be missed. The edges' error also passes into the formation energies of charged states, and of those with a shallow or localised carrier.", "The remaining notes are on the crystal's structure and ground state.", "The measured crystal that matches it was made under high pressure, and may be only metastable at normal pressure.", "A real form can lie above another if it is made at high pressure or temperature. DFT can also misrank two forms, as r²SCAN puts rutile above anatase, and hcp Co above bcc.", "The gap in r²SCAN is typically 20 to 30% too narrow, by our tests."], "caution": "Some of these results are doubtful; see the notes after them.", "values": {"host_band_gap_eV": 4.71, "stable_charges": [0, -1, -2], "further_charges_may_be_stable": true, "transition_levels": [{"charges": "0/-1", "above_valence_band_eV": null, "below_conduction_band_eV": null}, {"charges": "-1/-2", "above_valence_band_eV": 3.2, "below_conduction_band_eV": 1.51, "kind": "hole localised at the defect"}], "formation_energy_with_fermi_level_at_valence_band_top_eV": {"0": null, "-1": 5.96, "-2": 9.16}, "formation_energy_with_fermi_level_in_mid_gap_eV": null, "growth_for_these_energies": {"favours_the_defect": "most", "chemical_potentials_from_elements_at_0_K_eV": {"Zn": -2.17, "Si": -6.99}, "in_equilibrium_with": ["O₂ gas at 1000 K and 1 bar", "solid ZnO from the Materials Project"]}, "opposite_growth": {"chemical_potentials_from_elements_at_0_K_eV": {"Zn": 0.0, "Si": -2.39}, "in_equilibrium_with": ["elemental Zn", "solid SiO₂ from the Materials Project"], "adds_to_formation_energy_eV": 2.43}, "unpaired_electrons": {"0": 2, "-1": 1, "-2": 0}, "capture_of_a_carrier": {"charge_before": -1, "captures": "electron", "zero_phonon_line_eV": 1.51, "relaxation_energy_eV": 0.87, "mean_phonon_energy_meV": 55, "huang_rhys_factor": 15.8, "classical_barrier_to_nonradiative_capture_eV": 0.11, "emission_peak_if_radiative_eV": 0.63, "emission_width_at_300_K_eV": 0.58}}, "structure": {"cell": {"a": 10.279, "b": 6.657, "c": 5.064}, "sites": [["Zn", "8d", 0.156, 0.0004, 0.1755], ["Si", "4c", 0.4079, 0.25, 0.1767], ["O", "4c", 0.0606, 0.25, 0.2383], ["O", "4c", 0.3878, 0.25, 0.8567], ["O", "8d", 0.1629, 0.5497, 0.795]], "relaxed_in": "r²SCAN", "starting_structure": "a measured one from the Crystallography Open Database"}, "ground_state": {"method": "r²SCAN", "program": "our DFT code", "energy_above_hull_meV_per_atom": 14, "magnetic_order": "none"}, "notes_on_the_results": {"notes": ["Aligned by the mean electrostatic potential, HSE06's valence-band top lies 0.92 eV below r²SCAN's, and its conduction-band bottom 0.41 eV above r²SCAN's, whose gap is 3.37 eV with the supercell's settings. Unless it is said below, a deep level stays put while those edges move, so its depth changes by that edge's shift.", "At the level (−1/−2) the hole is localised on a pair of O that were 3.19 Å apart. Its energy is taken from the orbital that it empties, in the distorted cell with that orbital filled, since r²SCAN would spread it out, and moves with the valence-band top from r²SCAN to HSE06.", "At a charge of −2, it has 4 O at 1.89 to 1.95 Å, where Si had 4 O at 1.63 Å. At a charge of 0, with two unpaired electrons and 80% of the atoms' spin on four O, it has 4 O at 1.82 to 1.92 Å, where Si had 4 O at 1.63 Å, and lies 0.4 Å off the site. At a charge of −1 the defect has the localised hole. It is shared by two O, which close from 3.19 to 2.73 Å and hold 38% and 36% of its orbital.", "At a charge of −1 the defect can capture an electron from the conduction-band bottom, which frees 1.51 eV. The atoms then move, by 2.7 amu^½ Å in mass-weighted distance, and give 0.87 eV to phonons, so the emission peaks at 0.63 eV. Of that relaxation, 0.33 eV is the correction for the cell's size, mostly for the ions' polarisation beyond it. The motion and its forces are only those within the cell. By the forces that set off that motion, the phonons' mean energy is 55 meV, and so the Huang–Rhys factor is 16. That makes the band 0.52 eV wide at half its height in the cold, and 0.58 eV at 300 K. The two states' parabolas cross 0.11 eV up, which is the classical barrier to capture without light. Any error in HSE06's gap passes into these energies. Stiff modes rule the phonons' mean energy, so the Huang–Rhys factor is a lower bound. In our tests in GaN, this method's emission peaks were 0.15 to 0.9 eV too low.", "At a charge of +1, r²SCAN's own state would be stable. It is left out, since this method can't put a further hole's energy on the same footing as the trapped first one's, so the defect may well turn positive.", "These further numbers aren't settled. A state at a charge of +1 isn't counted, since this method can't put a further, loosely held hole on the same footing as the trapped first one. If it is counted, then by r²SCAN's own states, at +2, +1, 0, −1 and −2, without the trapped one, (+1/0) lies 0.73 eV above the valence-band top.", "At a charge of 0 the second hole comes out 1.43 eV less deep than the first, but from plain r²SCAN, which tends to spread such carriers. So that charge may well lie lower, and its energy and levels aren't settled. That charge may be the lowest in mid-gap, so the energy there isn't settled. By this method a hole also traps itself in the perfect crystal, by 0.57 eV, so no more than the rest of its depth binds it to the defect.", "These numbers aren't settled, and are only for information. With the Fermi level at the valence-band top, the formation energy came out at 4.20 eV at a charge of 0. Counted from the valence-band top, the runs put the level (0/−1) at 1.77 eV. In mid-gap the formation energy came out at 3.61 eV.", "O₂ is taken as no richer than at 1000 K and 1 bar, and all else is at 0 K. With the Fermi level less than 0.12 eV below the conduction-band bottom its energy is below zero, so it would form until it had pushed the Fermi level back.", "The remaining notes are on the crystal's structure and ground state.", "The crystal lies 14 meV per atom above another structure of this formula, a measured one (COD 9007627) in space group R-3."]}, "run_times": {"this_property": ["Our DFT code, r²SCAN single point (28 atoms, 36 k-points): 15 s on 4 vCPUs (AMD EPYC).", "Our DFT code, HSE06 single point (28 atoms, 18 k-points): 49 s on 16 vCPUs (AMD EPYC).", "Our DFT code, r²SCAN single point with band energies (28 atoms, 64 k-points, bands at 4 k-points): 20 s on 4 vCPUs (AMD EPYC).", "Our DFT code, r²SCAN DFPT Γ-point phonons, permittivity and Born charges with their ground state (28 atoms, 36 k-points, further k-points of its own for the field's response): 82 s on 16 vCPUs (AMD EPYC).", "pydefect, finite-size charge corrections, 27 runs: 2 to 4 s each on 4 vCPUs (AMD EPYC), summing to 74 s.", "Its runs, timed or not, include those on the perfect crystal, and any on an element, but not those behind its hull of competing phases."]}}